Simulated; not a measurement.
{"formula": "Rb3Pr3P4S16", "space_group": "P-1", "property": "effective masses", "method": {"name": "r²SCAN+rVV10 without spin–orbit coupling or phonons, as the bare bands' conductivity masses, averaged over each edge's carriers at 300 K", "program": "Our DFT code and BoltzTraP2 26.3.1"}, "notes": ["A carrier's mass is the harmonic mean over directions.", "The distance to the next band is the least at one k-point, among the states within 0.1 eV of the edge.", "Real 4f levels, which are left out, can lie within the gap, and then take the place of a band edge.", "Values are capped at 50 mₑ. A heavier mass is only rough, and the interpolation's noise can make it far too light.", "Coordinates of k are in the reciprocal axes of the conventional cell.", "The remaining notes are on the crystal's structure and ground state.", "Pr is calculated as trivalent, with its 4f electrons held in the core, so their moment and levels are left out. Its PAW file is pslibrary's, regenerated with an added f projector that was set by agreement with VASP.", "The gap in r²SCAN+rVV10 is usually too narrow, but the 4f levels that are left out, above all Pr's and Tb's, can really lie inside a wide gap, and make the real one narrower still."], "caution": "Some of these results are doubtful; see the notes after them.", "values": {"electron_mass_mₑ": 5.2, "electron_masses_by_direction_mₑ": {"at 15° from [111]": 1.9, "at 21° from [10−1]": 28, "at 27° from [01−1]": "over 50"}, "electron_density_of_states_mass_mₑ": 8.5, "effective_density_of_conduction_states_at_300_K_per_cm3": 6.2e+20, "conduction_bottom_at": "near k = (0.17, 0.17, −0.42)", "distance_to_the_next_conduction_band_eV": 0.07, "hole_mass_mₑ": 3.3, "hole_masses_by_direction_mₑ": {"at 30° from [1−1−1]": 1.6, "at 9° from [111]": 5.2, "at 22° from [01−1]": 9.9}, "hole_density_of_states_mass_mₑ": 3.9, "effective_density_of_valence_states_at_300_K_per_cm3": 2e+20, "valence_top_at": "near k = (0.36, 0.19, 0.53)", "distance_to_the_next_valence_band_eV": 0.02}, "structure": {"cell": {"a": 9.267, "b": 10.505, "c": 14.499, "alpha": 83.52, "beta": 87.93, "gamma": 80.34}, "sites": [["Rb", "2i", 0.1105, 0.1901, 0.2537], ["Rb", "2i", 0.231, 0.4207, 0.6492], ["Rb", "2i", 0.2934, 0.9181, 0.923], ["Pr", "2i", 0.2462, 0.4685, 0.9978], ["Pr", "2i", 0.2571, 0.7193, 0.2644], ["Pr", "2i", 0.2681, 0.9836, 0.5254], ["P", "2i", 0.0329, 0.2791, 0.9021], ["P", "2i", 0.0528, 0.7465, 0.489], ["P", "2i", 0.4944, 0.4281, 0.1848], ["P", "2i", 0.4928, 0.0647, 0.6853], ["S", "2i", 0.0011, 0.6839, 0.9612], ["S", "2i", 0.0589, 0.9133, 0.3959], ["S", "2i", 0.0581, 0.876, 0.1244], ["S", "2i", 0.0752, 0.5581, 0.1751], ["S", "2i", 0.1279, 0.5891, 0.4228], ["S", "2i", 0.1569, 0.2522, 0.4667], ["S", "2i", 0.1799, 0.747, 0.6011], ["S", "2i", 0.252, 0.2593, 0.883], ["S", "2i", 0.2732, 0.0803, 0.7038], ["S", "2i", 0.2862, 0.6311, 0.8281], ["S", "2i", 0.3957, 0.9414, 0.1949], ["S", "2i", 0.3943, 0.2885, 0.1389], ["S", "2i", 0.43, 0.4662, 0.314], ["S", "2i", 0.4436, 0.6016, 0.0959], ["S", "2i", 0.4476, 0.1016, 0.3789], ["S", "2i", 0.4511, 0.7852, 0.4058]], "relaxed_in": "r²SCAN+rVV10", "starting_structure": "a measured one from the Crystallography Open Database"}, "ground_state": {"method": "r²SCAN+rVV10", "program": "our DFT code", "energy_above_hull_meV_per_atom": 0, "magnetic_order_without_4f_moments": "none"}, "notes_on_the_results": {"notes": ["Electrons, whose edge lies at a point near k = (0.17, 0.17, −0.42): 1.88 mₑ at 15° from [111], 27.6 at 21° from [10−1] and 87 at 27° from [01−1], with a harmonic mean of 5.16. Their density-of-states mass, with all bands and valleys, is 8.50 mₑ. At the edge's own wavevector, the next band lies 0.20 eV higher. Among the states within 0.1 eV of the edge, that vertical distance falls to about 0.07 eV.", "HSE06 puts the conduction bottom at zone-boundary point k = (0, 0.5, 0.5), so the electrons' masses may differ from these."], "on_the_method": {"known_error": "We have no test on bands as narrow as its electrons' and holes', whose masses depend strongly on the functional, and whose real carriers often hop as small polarons."}}, "run_times": {"this_property": ["Our DFT code, r²SCAN+rVV10 single point with band energies, 6 runs (52 atoms, 8 k-points): from 20 s (bands at 2 k-points) to 5.5 min (bands at 320 k-points) on 16 vCPUs (Intel Xeon), summing to 15 min.", "BoltzTraP2, band interpolation and Boltzmann transport (52 atoms, 12 bands, 464 irreducible k-points): 3 s on 4 vCPUs (Intel Xeon).", "Together these used 4.0 vCPU-hours."]}}